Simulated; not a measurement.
{"formula": "Rb3TlF6", "space_group": "I4/mmm", "property": "surface energy and band edges", "of": {"face": "(1 1 0)", "termination": "half a plane of Rb, with 2 F at 0.90 Å beneath it as cut"}, "method": {"name": "r²SCAN on a slab", "program": "dft"}, "notes": ["The cut leaves half of one plane on each side, and a face that ends in a whole plane can have very different values.", "The cut breaks 25.5 Rb–F (2.75 to 3.64 Å) bonds per nm², for the two new faces together.", "The slab is bare and stoichiometric. A learned potential (PET-OMat) chose its cut and starting positions, from which r²SCAN relaxed it, with its middle held.", "The values leave out spin–orbit coupling.", "The remaining notes are on the crystal's structure and ground state.", "A real form can lie above another if it is made at high pressure or temperature. DFT can also misrank two forms, as r²SCAN puts rutile above anatase, and hcp Co above bcc.", "The gap of a halide in r²SCAN is typically 25 to 35% too narrow, by our tests."], "caution": "Some of these results are doubtful; see the notes after them.", "values": {"surface_energy_J_per_m2": null, "ionisation_energy_eV": null, "electron_affinity_eV": null}, "structure": {"cell": {"a": 6.819, "c": 9.742}, "sites": [["Rb", "2a", 0, 0, 0], ["Rb", "4d", 0, 0.5, 0.25], ["Tl", "2b", 0, 0, 0.5], ["F", "4e", 0, 0, 0.269], ["F", "8j", 0.1876, 0.5, 0]], "relaxed_in": "r²SCAN", "starting_structure": "a calculated one from the Materials Project", "slab": {"atoms": 50, "thickness_A": 24.1, "surface_cell": {"a": 6.85, "b": 6.85, "gamma": 89.4}}}, "ground_state": {"method": "r²SCAN", "program": "dft", "energy_above_hull_meV_per_atom": 103, "magnetic_order": "none"}, "notes_on_the_results": {"notes": ["More than 3.5 Å below the face, neighbouring atoms move 0.6 Å against each other as the slab relaxes, so it may no longer be a piece of this crystal. So its figures are unreliable, and none is given as a value.", "The remaining notes are on the crystal's structure and ground state.", "The crystal lies 103 meV per atom above another structure of this formula, one built by analogy with a form of Rb₃TlCl₆, in space group P2_1/c."], "on_the_method": {"known_error": "None applies, since it gives no value."}}, "run_times": {"this_property": ["The learned potential PET-OMat, first guess at the structure, which DFT may not use (10 atoms): 8 s on 4 vCPUs (Intel Xeon).", "The learned potential PET-OMat, screening and relaxations of candidate slabs, 4 runs (at most 128 atoms): from 1.9 min (1 face) to 10 min (12 faces) on 16 vCPUs, summing to 18 min.", "r²SCAN relaxation in a fixed cell, 7 runs (cell with vacuum): from 11 s (30 atoms, 9 k-points, 7 steps) to 2.0 min (80 atoms, 4 k-points, 16 steps) on 16 vCPUs, summing to 7.2 min.", "r²SCAN single point, 9 runs: from 34 s (50 atoms, 9 k-points, cell with vacuum) to 3.2 min (80 atoms, 32 k-points, cell with vacuum) on 16 vCPUs, summing to 11 min.", "r²SCAN single point, 6 runs: from 10 s (10 atoms, 45 k-points) to 65 s (30 atoms, 9 k-points, cell with vacuum) on 4 vCPUs (Intel Xeon), summing to 2.8 min.", "r²SCAN single point with band energies, 3 runs (cell with vacuum): from 43 s (50 atoms, 9 k-points, bands at 13 k-points) to 2.0 min (80 atoms, 6 k-points, bands at 14 k-points) on 16 vCPUs (Intel Xeon), summing to 3.7 min.", "r²SCAN single point with band energies (10 atoms, 3×3×3 k-mesh, bands at 1 k-point): 6 s on 4 vCPUs (Intel Xeon).", "HSE06 single point with band energies (10 atoms, 3×3×3 k-mesh, bands at 2 k-points): 10 s on 16 vCPUs (Intel Xeon).", "Together these used 11 vCPU-hours.", "These runs were for 5 cuts of its faces together."]}}